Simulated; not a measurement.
{"formula": "ScAgZn4", "space_group": "P6/mmm", "property": "plasma frequency and Fermi velocity", "method": {"name": "r²SCAN", "program": "The DFT code and BoltzTraP2 26.3.1", "known_error": "In our tests on 28 metals, its plasma frequencies missed the measured ones by 13% in the median and were mostly too high, most of all in the magnets Fe and FeSn, at 1.7 and 2.6 times the measured."}, "notes": ["BoltzTraP2 interpolated the bands from 162 irreducible k-points. The sums over the Fermi surface are at 300 K, without spin–orbit coupling. The plasma frequency is Drude's, unscreened. All electrons are taken to have one mean free path λ, which isn't calculated. Correlations that make electrons heavier are left out."], "structure": {"cell": {"a": 4.338, "c": 5.909}, "sites": [["Sc", "1a", 0, 0, 0], ["Ag", "1b", 0, 0, 0.5], ["Zn", "4h", "1/3", "2/3", 0.2565]], "relaxed_in": "r²SCAN", "starting_structure": "a calculated one from the Alexandria database"}, "values": {"plasma_frequency_eV": 5.05, "rms_fermi_velocity_1e5_m_per_s": 6.03, "resistivity_times_mean_free_path_1e-16_ohm_m2": 14.0, "lowest_plasma_frequency_eV": 4.73, "highest_plasma_frequency_eV": 5.63, "resistivity_times_mean_free_path_along_best_axis_1e-16_ohm_m2": 12.4, "resistivity_times_mean_free_path_along_worst_axis_1e-16_ohm_m2": 15.0}, "ground_state": {"method": "r²SCAN", "program": "dft", "energy_above_hull_meV_per_atom": 23, "magnetic_order": "none"}, "notes_on_the_results": {"notes": ["The plasma frequency is 4.73 eV in the ab plane and 5.63 along c, with a root mean square of 5.05. On their own k-mesh, these sums have 0.43 states per eV and atom at the Fermi level.", "The resistivity times λ is 15.0 × 10⁻¹⁶ Ω m² in the ab plane and 12.4 along c, with a harmonic mean of 14.0."]}, "run_times": {"this_property": ["r²SCAN single point with band energies, 3 runs (6 atoms, 567 k-points): from 9 s (bands at 80 k-points) to 20 s (bands at 320 k-points) on 4 vCPUs (AMD EPYC), summing to 39 s.", "BoltzTraP2, band interpolation and Boltzmann transport, 2 runs (6 atoms, 6 bands): 9 s (162 irreducible k-points) and 10 s (80 irreducible k-points) on 4 vCPUs (AMD EPYC).", "Together these used 3.9 vCPU-minutes."]}}